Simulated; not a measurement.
{"formula": "Sr2Pd2In", "space_group": "C2/c", "property": "orbital make-up of the electronic states", "method": {"name": "r²SCAN, with Löwdin's projections of the states", "program": "our DFT code", "known_error": "In our tests on 61 crystals, our DFT code and VASP agreed within 0.05 eV on a centre and 1 point on a share nine times in ten, but another choice of orbitals often changes a share by 10 to 60% of itself, and typically moves a centre by 0.1 eV, or by 0.3 for an early metal's d and 0.7 for a metal's p."}, "notes": ["Our DFT code projects the states on free atoms' orbitals, made orthogonal by Löwdin's method, and our own script averages over energy, so counts and shares are approximate.", "A shell's centre is the mean energy of the middle 80% of its filled states, over all its element's atoms, and its marks are the means around their 10% and 90% points. Its count includes its share of the bonds, so a formally empty shell has one too.", "Energies are from the Fermi level, and states are counted down to −12 eV, or −17 for In 5s and In 5p. A shell may have gaps between its marks, so its centre is a mean and needn't be a level. Weight in a distant band can pull a mark far out, and the centre too.", "Densities of states are of both spins, and are converged to about 5%, except beside narrow peaks and in dips. Those at the Fermi level are averaged over about 0.1 eV, so beside a steep edge they take in its tail.", "The rest of the states lies in shells that aren't named, such as most elements' outer s, or in no orbital, as between the atoms. Most metals' empty p shells aren't projected on, so their neighbours' counts and shares take in part of that weight.", "The empty d shell of Sr is projected on for the shares, and not for the counts.", "The d shell of Sr is wide enough to take in part of the neighbours' states, so its weight at the Fermi level can be too high.", "These states are calculated without spin–orbit coupling, which would split In 5p."], "caution": "The crystal's structure or ground state is in some doubt; see the notes after the results.", "structure": {"cell": {"a": 10.467, "b": 6.049, "c": 8.356, "beta": 103.71}, "sites": [["Sr", "8f", 0.1483, 0.1409, 0.1473], ["Pd", "8f", 0.1338, 0.3635, 0.503], ["In", "4e", 0, 0.6332, 0.25]], "relaxed_in": "r²SCAN", "starting_structure": "a measured one from the Crystallography Open Database"}, "values": {"filled_shells": {"Pd 4d": {"electrons_per_atom": 9.5, "centre_eV": -2.88, "lower_mark_eV": -3.7, "upper_mark_eV": -2.0}, "In 5s": {"electrons_per_atom": 1.5, "centre_eV": -5.53, "lower_mark_eV": -6.7, "upper_mark_eV": -1.4}, "In 5p": {"electrons_per_atom": 2.6, "centre_eV": -2.0, "lower_mark_eV": -3.8, "upper_mark_eV": -0.3}}, "states_at_the_fermi_level_per_eV_per_atom": 0.31, "mean_states_per_eV_per_atom_in_ranges_from_the_fermi_level": {"−1.5 to 0 eV": 0.41, "−0.3 to 0 eV": 0.38, "0 to 0.3 eV": 0.39, "0 to 1.5 eV": 0.54}, "shares_at_the_fermi_level_percent": {"In 5p": 33, "Sr 4d": 32, "Pd 4d": 15, "In 5s": 2, "the rest": 19}, "states_at_the_fermi_level_per_eV_per_atom_of_its_element": {"Sr 4d": 0.24, "Pd 4d": 0.12, "In 5s": 0.033, "In 5p": 0.5}}, "ground_state": {"method": "r²SCAN", "program": "our DFT code", "energy_above_hull_meV_per_atom": 0, "magnetic_order": "none"}, "notes_on_the_results": {"notes": ["Within 1.5 eV of the Fermi level the density of states, per eV and atom and averaged over about 0.1 eV, is highest (0.65) at +0.50 eV. Within 1.5 eV of the Fermi level it is lowest (0.29) at +0.05 eV.", "The remaining notes are on the crystal's structure and ground state.", "Learned potentials relaxed some other structures of this formula and put them higher, and DFT didn't calculate them, so one may still be lower."]}, "run_times": {"this_property": ["Our DFT code, r²SCAN single point with density of states, 2 runs (10 atoms, 245 k-points, 1,352-point k-mesh for the density of states): 29 s each on 16 vCPUs (AMD EPYC).", "Of these, the runs added for the analysis of the shells used 7.7 vCPU-minutes.", "Of these, the runs added for the analysis of the Fermi level used 7.7 vCPU-minutes."]}}